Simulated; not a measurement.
{"formula": "Sr8SnBi5", "space_group": "I-4", "property": "magnetic moments under pressure", "method": {"name": "r²SCAN+rVV10, from cells of slightly less and more volume with the shape and atoms relaxed, at 0 K", "program": "dft", "known_error": "In our tests of r²SCAN on three strongly magnetic metals, the net moment's fall with pressure was within 12% of the measured one in two of them, but three times too small in YFe₂, and in 29 crystals whose d ln m/d ln V was 1 or more, another meta-GGA found no magnetic order in half, and typically differed by a factor of two in the rest."}, "notes": ["The values leave out spin–orbit coupling.", "The remaining notes are on the crystal's structure and ground state.", "r²SCAN+rVV10 can give a metal moments that are too large, or that the real one lacks, and can choose the wrong order."], "caution": "The crystal's structure or ground state is in some doubt; see the notes after the results.", "structure": {"cell": {"a": 10.144, "c": 10.069}, "sites": [["Sr", "8g", 0.074, 0.3308, 0.9499], ["Sr", "8g", 0.0739, 0.1823, 0.31], ["Sn", "2a", 0, 0, 0], ["Bi", "2c", 0, 0.5, 0.25], ["Bi", "8g", 0.1313, 0.2511, 0.631]], "relaxed_in": "r²SCAN+rVV10", "starting_structure": "a calculated one from the Alexandria database"}, "values": {"log_moment_slope_with_log_volume": 1.39, "hydrostatic_bulk_modulus_GPa": 31.0}, "ground_state": {"method": "r²SCAN+rVV10", "program": "dft", "energy_above_hull_meV_per_atom": 58, "magnetic_order": "antiferromagnetic"}, "notes_on_the_results": {"notes": ["With 2% less and more volume (steps of 0.02 in ln V), and the shape and atoms relaxed, in the same magnetic order, the pressure changes by +0.65 and −0.59 GPa, which is a bulk modulus of 31.0 GPa. Each 1% of volume changes a by 0.35% and c by 0.31%.", "The integral of the spin density's size, which is 0.16 μB per atom, changes by −2.98% when squeezed and by +2.56% when stretched, so d ln m/d ln V is 1.39.", "The remaining notes are on the crystal's structure and ground state.", "The ground state's bands, in r²SCAN+rVV10, touch or overlap only slightly, and that functional can close a real gap.", "Spin–orbit coupling takes the ground state's density of states at the Fermi level from 0.12 to 0.51 per eV per atom. So large a change may come from a sharp peak, and is then unreliable.", "Spin–orbit coupling takes the ground state's largest spin moment from 0.73 to 0.49 μB."]}, "run_times": {"this_property": ["r²SCAN+rVV10 relaxation in a fixed cell, 5 runs (28 atoms, 36 k-points, spin-polarised): from 35 s (1 step) to 2.1 min (3 steps) on 16 vCPUs, summing to 6.1 min."]}}